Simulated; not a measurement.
{"formula": "BaPd4As3", "space_group": "P4/mmm", "property": "optical response and colour of a metal", "method": {"name": "r²SCAN", "program": "dft", "known_error": "In our tests on 21 metals, its reflectance near 633 nm missed the measured one by 4 percentage points in the median, but by 19 to 28 in copper, TiN and AuAl₂, and in an earlier test by 38 in VN."}, "notes": ["The spectrum is that of independent particles, without local fields or spin–orbit coupling. The free electrons' damping isn't calculated, but taken as 0.1 eV. The transitions between bands are smeared by 0.1 eV, and their lifetimes, which would smooth peaks and dips, are left out.", "A reflectance is a flat surface's at normal incidence, and the colour is that of its mirror reflection in daylight. They and ε are means over polarisations. The film is free-standing and has that mean ε, and the sunlight is AM1.5G. The sphere is far smaller than the wavelength, and a value for a range is a mean over photon energy.", "The lowest plasmon is taken as the first energy at which ε₁ rises through zero with an ε₂ under 2, or under 5 if that zero is sharp. The strongest peak of energy loss can lie far higher. Over 8 eV ε₁ often grazes zero, so the plasmon can be many eV wide, and another zero could have counted. Its energy hasn't been tested against measurement."], "structure": {"cell": {"a": 4.192, "c": 9.336}, "sites": [["Ba", "1a", 0, 0, 0], ["Pd", "4i", 0, 0.5, 0.3429], ["As", "1b", 0, 0, 0.5], ["As", "2h", 0.5, 0.5, 0.1961]], "relaxed_in": "r²SCAN", "starting_structure": "a calculated one from the Alexandria database"}, "values": {"unscreened_plasma_energy_of_free_electrons_eV": 4.2, "least_unscreened_plasma_energy_over_polarisations_eV": 1.85, "polarisation_of_plasmon_and_onset": "across c", "lowest_plasmon_eV": 12.95, "interband_onset_eV": null, "reflectance_percent": {"450 nm": 38, "550 nm": 58, "633 nm": 64, "650 nm": 66}, "permittivity_at_633_nm": {"ε1": -9.3, "ε2": 13}, "interband_ε2": {"0.5 eV": 56, "0.75 eV": 41, "1 eV": 26, "1.25 eV": 15, "1.5 eV": 21, "2 eV": 12, "3 eV": 5.9, "5 eV": 7.2}, "plasmonic_quality_−ε1/ε2_at_633_nm": 0.74, "colour_CIELAB": {"L*": 80, "a*": 0, "b*": 20, "C*": 20}, "sunlight_absorbed_by_an_opaque_piece_percent": 41, "daylight_through_a_10_nm_film_percent": 42, "width_of_hyperbolic_range_eV": 0.0, "absorption_of_a_small_sphere_in_water_um2_per_um3": {"400 to 700 nm": 31, "700 to 1350 nm": 6.2}, "mean_interband_ε2_from_800_to_2500_nm": 30}, "ground_state": {"method": "r²SCAN", "program": "dft", "energy_above_hull_meV_per_atom": 67, "magnetic_order": "none"}, "notes_on_the_results": {"notes": ["The free electrons' plasma energy is 4.20 eV (5.0 across c and 1.9 along c). The plasmon is given for light polarised across c, where the crystal conducts best. That polarisation's ε₁ first rises through zero at 2.88 eV, but with an ε₂ of 5.7 that is too damped to count as a plasmon. The lowest zero that is sharp, or has little loss, is the plasmon at 12.95 eV.", "Up to 8 eV, the mean ε₂ of the transitions between bands has local peaks of 25 at 1.6 eV and 8.0 at 4.6 eV. For light polarised across c, the ε₂ of the transitions between bands is already over 1 at 0.3 eV, the lowest energy that is looked at, so no onset is given. A clear window, in which it stays under 1 just above the plasmon, is looked for only where the plasmon lies under 5 eV.", "At 633 nm, depending on the polarisation, it reflects 61% across c and 71% along c, a contrast of 9 points by the unrounded values.", "Between 0.5 and 5 eV, a small sphere of it in water absorbs with its most prominent peak at 2.71 eV, where its cross-section for each volume is 42 μm² per μm³ and ε is −1.3 + 5.8i. By 5 eV that cross-section has risen further, to 62. The sphere's plasmon needs ε₁ near −3.5 and a small ε₂.", "From 5.84 eV to 6.95 eV, ε₁ is negative for one polarisation and positive for another, and that is the widest of several such stretches. But to count as hyperbolic it has to be larger in size than ε₂ in both, and no such range is 0.05 eV wide. Within that stretch it comes nearest at 6.64 eV, where ε is 0.61 + 4.2i across c and −0.98 + 4.0i along c."]}, "run_times": {"this_property": ["r²SCAN single point with independent-particle optics (8 atoms, 384 k-points, 192-point k-mesh for the optics, 140 bands, k·p interpolation between the k-points): 73 s on 4 vCPUs (AMD EPYC)."]}}